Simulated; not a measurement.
{"formula": "Pd7InBi2", "space_group": "I4/mmm", "property": "relaxed structure and formation energy", "method": {"name": "r²SCAN", "program": "dft", "known_error": "On compounds other than oxides and halides in our tests, it missed measured formation enthalpies by 0.06 eV per atom and volumes by 1.6% on average. Its competing phases and elements may have used any of our builds. Put on one zero, their energies agreed within 0.13 meV per atom in nine of ten, but about one magnetic run in fifty ended in another state."}, "notes": ["A learned potential took the relaxation's first steps, and DFT finished it. No distortion of lower symmetry was looked for, except any that an order of spins or orbitals brings, so the crystal may be unstable against one.", "The values with spin–orbit coupling rest on a further run, with no atom moved. All the others leave it out. In our tests on four compounds of Pb, formation energies lay 0.12 eV per atom below measured enthalpies on average without the coupling, and 0.03 below with it.", "The hull is built from a list of measured and predicted phases of these elements, in the same method. Most of those were relaxed by a learned potential and then loosely by DFT, which in a few left the potential's cell as it was.", "In our tests the cohesive energies of 22 transition metals missed by 0.4 eV per atom on average, and a compound carries its elements' errors in proportion.", "Without spin–orbit coupling, which lowers free atoms of Tl, Pb, Bi and Po, the cohesive energy is too high.", "The states at the Fermi level are averaged over about 0.1 eV.", "A label such as Pd1 counts that element's sites, in the structure's order.", "The formation energy is relative to fcc Pd (ferromagnetic in r²SCAN, unlike the real metal; the moments lower that metal by about 10 meV per Pd atom), tetragonal In and rhombohedral Bi.", "Our list of phases has no other structure of this formula, so none was compared."], "structure": {"cell": {"a": 4.004, "c": 23.425}, "sites": [["Pd", "2a", 0, 0, 0], ["Pd", "4d", 0, 0.5, 0.25], ["Pd", "8g", 0, 0.5, 0.0849], ["In", "2b", 0, 0, 0.5], ["Bi", "4e", 0, 0, 0.1664]], "relaxed_in": "r²SCAN", "before_relaxation": {"source": "a guess, made by putting other elements into a known structure and scaling its cell", "space_group": "I4/mmm", "cell": {"a": 4.155, "c": 22.397}, "sites": [["Pd", "2a", 0, 0, 0], ["Pd", "4d", 0, 0.5, 0.25], ["Pd", "8g", 0, 0.5, 0.0911], ["In", "2b", 0, 0, 0.5], ["Bi", "4e", 0, 0, 0.1687]]}}, "values": {"formation_energy_eV_per_atom": -0.318, "energy_above_hull_meV_per_atom": 52, "cohesive_energy_eV_per_atom": 3.88, "band_gap_eV": 0.0, "states_at_fermi_level_per_eV_per_atom": 0.27, "unenhanced_sommerfeld_coefficient_mJ_per_K2_per_mol_of_atoms": 0.63, "density_g_per_cm3": 11.3, "volume_Å3_per_atom": 18.78, "magnetic_order": "none", "formation_energy_with_spin_orbit_eV_per_atom": -0.285, "band_gap_with_spin_orbit_eV": 0.0, "states_at_fermi_level_with_spin_orbit_per_eV_per_atom": 0.28, "dimensions_of_bonding": 3, "is_polar": false, "nearest_neighbours_Å": {"Pd–Bi": 2.77, "Pd–In": 2.82, "Pd–Pd": 2.82}, "neighbours": {"Pd1": "8 Pd at 2.82 Å and 4 In at 2.83 Å [cuboctahedron]", "Pd2": "4 Bi at 2.80 Å and 4 Pd at 2.83 Å", "Pd3": "2 Bi at 2.77 Å, 6 Pd (2 at 2.82 and 4 at 2.83 Å) and 2 In at 2.82 Å", "In": "12 Pd (8 at 2.82 and 4 at 2.83 Å) [cuboctahedron]", "Bi": "8 Pd (4 at 2.77 and 4 at 2.80 Å) [distorted cube]"}, "lowest_mixture_of_other_formulas": [{"formula": "Pd6InBi", "space_group": "P4/mmm", "share_of_atoms": 0.8, "formation_energy_eV_per_atom": -0.388, "structure_is_from": "Alexandria"}, {"formula": "PdBi", "space_group": "P6_3/mmc", "share_of_atoms": 0.2, "formation_energy_eV_per_atom": -0.298, "structure_is_from": "the Materials Project"}], "energy_above_that_mixture_meV_per_atom": 52}, "notes_on_the_results": {"notes": ["No lower state came from starting with parallel spins."]}, "run_times": {"relaxation_and_ground_state": ["The learned potential PET-MAD, first guess at the structure, which DFT may not use (10 atoms): 12 s on 4 vCPUs (Intel Xeon).", "r²SCAN single point, 5 runs (10 atoms): from 10 s (49 k-points, spin-polarised) to 22 s (576 k-points) on 4 vCPUs (Intel Xeon), summing to 74 s.", "r²SCAN relaxation (10 atoms, 243 k-points, 5 steps): 9 s on 16 vCPUs (AMD EPYC).", "r²SCAN single point with band energies (10 atoms, 256 k-points, bands at 106 k-points): 9 s on 16 vCPUs (AMD EPYC).", "r²SCAN single point with density of states (10 atoms, 147 k-points, 1,176-point k-mesh for the density of states): 29 s on 4 vCPUs (Intel Xeon).", "r²SCAN+SOC single point with density of states (10 atoms, 147 k-points, 1,176-point k-mesh for the density of states): 25 s on 16 vCPUs (AMD EPYC).", "Together these used 19 vCPU-minutes."]}}